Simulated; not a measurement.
{"series": "Loss of NH2 from Ti(NH2)2Z2 as a radical, in the gas", "what_changes": "the ligand Z, which stays", "about": "These values are gathered from the members' own records, and the series may have further members that aren't given here. A pair of members is compared in the methods that have both. The methods disagree on it if two put it in opposite orders, each by more than any stated margin, and it's otherwise too close to tell if one is within that margin. Signs are counted likewise. A percentage is null where the mean size is within the margin. Agreement between methods doesn't show that they're right.", "quantities": [{"quantity": "the reaction's enthalpy at 298 K, in kJ/mol", "methods_and_checks": ["Single points, in Gaussian bases, on PBE0-D3(BJ) structures, with shared vibrational and spin–orbit terms. CCSD(T) is in a triple-zeta basis, with MP2's correction to quadruple zeta. A member may never have been made. The check that follows covers only the members that are marked as within it. On 30 measured transition metals' bond enthalpies (nearly all to F, Cl or methyl, and none of them to Zr or Hf), ωB97M-V is off by a mean of 18 kJ/mol (4.8%), and passes the marks that were set beforehand."], "members": [{"member": "TiCp2(NH2)2 (Z = Cp)", "note": "ωB97M-V's reaction energy is 28 kJ/mol below CCSD(T)'s 250 (both electronic), so the main value is unsure.", "ωB97M-V": 207.8, "PBE0-D3(BJ)": 210.4, "r²SCAN-D4": 226.9, "ωB97M(2)": 236.9, "CCSD(T)": 235.8}, {"member": "TiCl2(NH2)2 (Z = Cl)", "ωB97M-V": 320.4, "PBE0-D3(BJ)": 326.0, "r²SCAN-D4": 344.3, "ωB97M(2)": 341.0, "CCSD(T)": 343.1}, {"member": "Ti(NH2)2(NMe2)2 (Z = NMe2, dimethylamido)", "ωB97M-V": 358.6, "PBE0-D3(BJ)": 356.3, "r²SCAN-D4": 367.8, "ωB97M(2)": 376.4, "CCSD(T)": 379.4}], "agreement": {"margin": 4.0, "all methods": {"on_each_member's_sign": {"agree": 3, "disagree": 0}, "on_each_pair's_order": {"agree": 3, "disagree": 0}}, "PBE0-D3(BJ) against ωB97M-V": {"on_each_member's_sign": {"agree": 3, "disagree": 0}, "on_each_pair's_order": {"agree": 3, "disagree": 0}, "mean_difference": 1.97, "mean_absolute_difference_as_percent_of_the_mean_size": 1.2, "mean_absolute_difference_in_changes_between_members_as_percent_of_their_mean_size": 5.2}, "r²SCAN-D4 against ωB97M-V": {"on_each_member's_sign": {"agree": 3, "disagree": 0}, "on_each_pair's_order": {"agree": 3, "disagree": 0}, "mean_difference": 17.4, "mean_absolute_difference_as_percent_of_the_mean_size": 5.9, "mean_absolute_difference_in_changes_between_members_as_percent_of_their_mean_size": 9.7}, "ωB97M(2) against ωB97M-V": {"on_each_member's_sign": {"agree": 3, "disagree": 0}, "on_each_pair's_order": {"agree": 3, "disagree": 0}, "mean_difference": 22.5, "mean_absolute_difference_as_percent_of_the_mean_size": 7.6, "mean_absolute_difference_in_changes_between_members_as_percent_of_their_mean_size": 7.5}, "CCSD(T) against ωB97M-V": {"on_each_member's_sign": {"agree": 3, "disagree": 0}, "on_each_pair's_order": {"agree": 3, "disagree": 0}, "mean_difference": 23.8, "mean_absolute_difference_as_percent_of_the_mean_size": 8.1, "mean_absolute_difference_in_changes_between_members_as_percent_of_their_mean_size": 4.8}}}, {"quantity": "the length of the bond that breaks, in Å", "methods_and_checks": ["Relaxed in PBE0-D3(BJ), in the DFT code. On 33 measured gas-phase bond lengths, PBE0-D3(BJ) is off by a mean of 0.009 Å (0.5%), and passes the marks that were set beforehand."], "members": [{"member": "TiCp2(NH2)2 (Z = Cp)", "PBE0-D3(BJ)": 1.958}, {"member": "TiCl2(NH2)2 (Z = Cl)", "PBE0-D3(BJ)": 1.857}, {"member": "Ti(NH2)2(NMe2)2 (Z = NMe2, dimethylamido)", "PBE0-D3(BJ)": 1.913}]}]}